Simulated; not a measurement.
{"material": "Fm-3m TbTe(100) on P2₁2₁2 Pd₇Se₄(010)", "family": "joints between two conductors", "design": {"substrate": "Pd7Se4", "film": "TbTe", "fit": 1}, "method": "One abrupt interface between two stoichiometric slabs in vacuum, at 0 K, with the film strained to the substrate. Indices are on the axes of each space group's standard setting. Each crystal was relaxed beforehand in r²SCAN+rVV10 in VASP. The learned potential PET-MAD ranked its faces and endings, and with D3 chose the arrangement, and but for magnetic metals and some other magnets set the film's thinning and inner displacements and each slab's far face, which DFT holds as they are. r²SCAN+rVV10 in our DFT code (PAW, 480 eV, dipole correction) relaxed up to 6 Å on each side of the interface, and the same atoms of each slab alone, for up to three pairs of endings. The values are those of the pair with the highest work of separation less the cost of its two cuts, which is the potential's less what the bare slabs gain in DFT. That pair's bare substrate is then looked up in a table, made once beforehand, of the slabs that this library's calculations relaxed for the same cut of that face. The lowest in the same cell and on the same k-mesh is taken, unless one on another mesh, or in a smaller cell that tiles this one, is clearly lower. Any with more paired anions is passed over. The table's slab is run as it stands, in this cell and on this k-mesh, and here it's 0.36 J/m² lower than the search's own. So the work of separation, the substrate's bare levels and the contact potential are that slab's. The bare film is the search's own, and may not be its lowest.", "check_against_measurements": {"summary": "The works were compared with published values for 30 pairs. The 6 pairs of solid elements, whose values rest on estimated surface energies, were 0.27 J/m² off (root mean square), but the 24 of a metal on a carbide, nitride or boride, mostly measured as liquid drops and then raised by 28% (the median by which the solid metals' calculated surface energies exceed their liquids' measured surface tensions), were 1.3 J/m² too high on average, and their differences hardly beat predicting none (1.15 against 1.26 J/m²). The work functions of 41 faces, nearly all of elements, were 0.31 eV off, and 0.11 eV too low on average. Works between other compounds, and the distance, are unchecked. About a fifth of the library was added after this comparison: most of its magnets, ordered alloys and semimetals, every crystal of over 24 atoms, and those with Pr, Nd or a noble gas.", "properties": {"work of separation": {"bar": "missed, with an error in a change of 1.18 J/m², against a bar of 0.45 and 1.44 for predicting no change", "least_change_taken_as_resolved": "1.45 J/m²"}, "contact potential": {"bar": "missed, with an error in a change of 0.41 eV, against a bar of 0.30 and 0.82 for predicting no change", "least_change_taken_as_resolved": "0.45 eV"}}}, "known_limit": "Where our DFT code holds a lanthanide's 4f shell in the core, it uses pslibrary's PAW files with an added f projector. That projector was set by agreement with VASP, so a repeat in VASP isn't wholly independent.", "warnings": ["The 4f electrons of Tb are held in the core, as for a trivalent atom, by pslibrary's PAW files with an added f projector that was set by agreement with VASP.", "Nothing tests how far the two crystals would react in time, or whether this interface could be grown. Other faces, endings or oxygen contents can give very different values."], "caution": "Some of these results are doubtful; see the notes after them.", "substrate": {"formula": "Pd7Se4", "space_group": "P2_12_12", "lattice_lengths_A": [6.988, 10.298, 5.315], "face": "(010)", "cells_in_the_ending": 1, "outer_planes_before_relaxing": "Pd, Pd at 0.5 Å, PdSe₂ at 1.4 Å, Pd at 2.2 Å", "on_the_relaxed_bare_face": "each element's outermost atom lies at a depth of 0.0 Å for Se and 0.3 Å for Pd", "bare_work_function_eV": 5.1}, "film": {"formula": "TbTe", "space_group": "Fm-3m", "lattice_lengths_A": [6.145, 6.145, 6.145], "face": "(100)", "cells_in_the_ending": 1, "outer_planes_before_relaxing": "TbTe, TbTe at 3.1 Å", "on_the_relaxed_bare_face": "each element's outermost atom lies at a depth of 0.0 Å for Te and 0.8 Å for Tb", "note": "The lattice lengths are the unstrained crystal's, and the bare levels the strained film's.", "bare_work_function_eV": 3.41}, "fit": "6 cells of TbTe(100) on 3 of Pd₇Se₄(010), with [011] along [101], in 111.4 Å² and 147 atoms; the film is strained by +3.1% and −4.6% in the plane and +0.5% along its normal", "values": {"work_of_separation_J_per_m2": 2.24, "shortest_distance_across_A": 2.63, "contact_potential_eV": -1.69}, "standard_errors": {}, "definitions": {"work_of_separation_J_per_m2": "The energy to part the interface into two relaxed slabs, with the film still strained.", "shortest_distance_across_A": "The shortest distance between an atom of the substrate and one of the film.", "contact_potential_eV": "The film's work function less the substrate's, on the bare faces that join."}, "search": ["the learned potential PET-MAD, with D3's dispersion, relaxed 32 placings of 2 pairs of endings, and has a work of separation of 2.49 J/m² for this one, against its own bare slabs", "Pd₇Se₄ ends, before relaxing and in one cell of its face, in Pd, Pd at 0.5 Å, PdSe₂ at 1.4 Å, Pd at 2.2 Å", "TbTe ends, before relaxing and in one cell of its face, in TbTe, TbTe at 3.1 Å", "the potential has no spin, and was given Y in place of Tb"], "other_endings": ["with Pd₇Se₄ ending in PdSe, PdSe at 0.6 Å, Pd at 1.5 Å, Pd at 2.0 Å, the search's own cells rank 0.79 J/m² behind in the same DFT, and that pair was taken no further"], "bonding": "shortest distance across 2.63 Å (Te–Pd, the film's atom first); contacts within 1.17 times their covalent radii and 0.7 Å of both atoms' shortest: Te–Pd 5.4 per nm² at 2.63–2.77 Å, Tb–Pd 22.4 per nm² at 2.67–3.44 Å, Tb–Se 9.9 per nm² at 2.75–3.13 Å", "structure": {"cell_A": [[5.315, 6.988, 0.0], [-10.63, 6.988, 0.0], [0.0, 0.0, 40.32]], "symbols": "Se Pd Pd Se Pd Pd Pd Se Se Pd Pd Se Pd Pd Se Pd Pd Pd Se Se Pd Pd Se Pd Pd Se Pd Pd Pd Se Se Pd Pd Se Pd Pd Se Pd Pd Pd Se Se Pd Pd Se Pd Pd Se Pd Pd Pd Se Se Pd Pd Se Pd Pd Se Pd Pd Pd Se Se Pd Pd Se Pd Pd Se Pd Pd Pd Se Se Pd Pd Se Pd Pd Se Pd Pd Pd Se Se Pd Pd Se Pd Pd Se Pd Pd Pd Se Se Pd Pd Tb Te Tb Te Tb Te Tb Te Tb Te Tb Te Tb Te Tb Te Tb Te Tb Te Tb Te Tb Te Tb Te Tb Te Tb Te Tb Te Tb Te Tb Te Tb Te Tb Te Tb Te Tb Te Tb Te Tb Te", "substrate_atoms": 99, "positions_from_the_learned_potential_A": [[-4.24, 9.26, 6.86], [-2.64, 11.07, 7.21], [-2.66, 7.6, 7.6], [-6.29, 5.83, 7.46], [-0.75, 9.52, 8.42], [-4.58, 11.8, 8.92], [-0.95, 6.97, 9.79], [-3.59, 6.95, 9.78], [-2.62, 10.47, 9.73], [-4.49, 9.14, 10.63], [-6.18, 4.38, 11.12], [-0.98, 8.21, 12.03], [-7.94, 6.38, 12.09], [-2.69, 9.88, 12.58], [-4.34, 11.7, 12.64], [-4.45, 7.87, 13.54], [-6.11, 5.67, 14.05], [-4.38, 10.48, 14.91], [-1.75, 10.48, 14.91], [-2.66, 6.99, 14.91], [-0.79, 8.31, 15.76], [-4.45, 13.06, 16.22], [-4.28, 9.16, 17.12], [-2.66, 11.03, 17.17], [-2.56, 7.49, 17.75], [-6.27, 5.7, 17.74], [-0.82, 9.57, 18.7], [-4.56, 11.89, 19.07], [-0.73, 7.08, 20.1], [-3.41, 7.16, 20.26], [-2.71, 10.53, 19.97], [-4.76, 9.38, 21.09], [-6.48, 4.79, 21.41], [1.07, 2.27, 6.86], [2.68, 4.08, 7.21], [-7.97, 7.6, 7.6], [4.34, 5.83, 7.46], [-6.07, 9.52, 8.42], [0.73, 4.81, 8.92], [-6.27, 6.97, 9.79], [-8.91, 6.95, 9.78], [-7.94, 10.47, 9.73], [0.82, 2.16, 10.63], [-6.18, 11.37, 11.12], [-6.29, 8.21, 12.03], [2.69, 6.38, 12.09], [-8.01, 9.88, 12.58], [0.98, 4.72, 12.64], [-9.77, 7.87, 13.54], [-6.11, 12.66, 14.05], [0.94, 3.49, 14.91], [-7.07, 10.48, 14.91], [-7.98, 6.99, 14.91], [-6.11, 8.31, 15.76], [0.86, 6.08, 16.26], [1.01, 2.24, 17.14], [2.61, 4.09, 17.19], [-7.91, 7.54, 17.73], [4.3, 5.76, 17.68], [-6.08, 9.66, 18.61], [0.87, 4.83, 19.34], [-5.9, 7.17, 19.85], [-8.93, 7.18, 20.09], [-7.79, 10.52, 20.08], [0.69, 2.34, 20.95], [-6.8, 11.53, 22.04], [1.07, 9.26, 6.86], [-2.64, 4.08, 7.21], [2.66, 7.6, 7.6], [-0.97, 5.83, 7.46], [-0.75, 2.54, 8.42], [-4.58, 4.81, 8.92], [4.36, 6.97, 9.79], [1.72, 6.95, 9.78], [-2.62, 3.48, 9.73], [0.82, 9.14, 10.63], [-0.86, 4.38, 11.12], [-0.98, 1.22, 12.03], [-2.62, 6.38, 12.09], [-2.69, 2.89, 12.58], [-4.34, 4.72, 12.64], [0.86, 7.87, 13.54], [-0.79, 5.67, 14.05], [-4.38, 3.49, 14.91], [-1.75, 3.49, 14.91], [2.65, 6.99, 14.91], [-0.79, 1.32, 15.76], [-4.45, 6.07, 16.24], [0.98, 9.24, 17.16], [-2.67, 4.08, 17.19], [2.71, 7.6, 17.72], [-0.9, 5.67, 17.82], [-0.79, 2.66, 18.67], [-4.54, 4.79, 19.2], [4.48, 7.07, 20.15], [1.89, 7.13, 20.17], [-2.57, 3.56, 20.1], [0.71, 9.29, 21.05], [-0.86, 4.63, 21.66], [-2.96, 11.24, 32.73], [-6.06, 10.66, 33.46], [-6.06, 10.65, 30.35], [-2.96, 11.24, 29.77], [-3.06, 11.22, 26.02], [-6.09, 10.54, 27.11], [-4.1, 12.16, 21.96], [-6.9, 5.88, 23.78], [0.58, 8.91, 32.73], [-2.52, 8.33, 33.46], [-2.52, 8.32, 30.35], [0.58, 8.91, 29.77], [0.53, 8.92, 26.71], [-2.57, 8.41, 27.1], [-1.87, 8.77, 22.08], [0.95, 9.25, 23.76], [4.12, 6.58, 32.73], [1.03, 6.0, 33.46], [1.03, 5.99, 30.35], [4.13, 6.58, 29.77], [4.11, 6.5, 26.78], [1.02, 5.97, 27.0], [1.3, 6.08, 22.62], [4.3, 6.39, 23.85], [-5.62, 7.74, 32.73], [-8.72, 7.16, 33.46], [-8.72, 7.16, 30.35], [-5.62, 7.74, 29.77], [-5.63, 7.72, 26.04], [-8.7, 7.08, 27.08], [-7.23, 8.46, 21.99], [-4.45, 9.49, 23.78], [-2.08, 5.41, 32.73], [-5.17, 4.83, 33.46], [-5.17, 4.83, 30.35], [-2.07, 5.41, 29.77], [-2.11, 5.45, 26.7], [-5.21, 4.89, 27.1], [-3.89, 5.1, 22.08], [-1.65, 6.11, 23.81], [1.47, 3.09, 32.73], [-1.63, 2.5, 33.46], [-1.63, 2.5, 30.35], [1.47, 3.08, 29.77], [1.42, 3.01, 26.59], [-1.66, 2.49, 26.99], [-1.68, 1.87, 22.18], [1.2, 3.06, 23.61]], "relaxed_positions_A": [[-4.24, 9.26, 6.86], [-2.64, 11.07, 7.21], [-2.66, 7.6, 7.6], [-6.29, 5.83, 7.46], [-0.75, 9.52, 8.42], [-4.58, 11.8, 8.92], [-0.95, 6.97, 9.79], [-3.59, 6.95, 9.78], [-2.62, 10.47, 9.73], [-4.49, 9.14, 10.63], [-6.18, 4.38, 11.12], [-0.98, 8.21, 12.03], [-7.94, 6.38, 12.09], [-2.69, 9.88, 12.58], [-4.34, 11.7, 12.64], [-4.45, 7.87, 13.54], [-6.11, 5.67, 14.05], [-4.38, 10.48, 14.91], [-1.75, 10.48, 14.91], [-2.66, 6.99, 14.91], [-0.79, 8.31, 15.76], [-4.44, 13.07, 16.25], [-4.33, 9.19, 17.17], [-2.71, 11.05, 17.2], [-2.56, 7.56, 17.77], [-6.31, 5.73, 17.69], [-0.84, 9.64, 18.68], [-4.6, 11.84, 19.2], [-0.8, 7.1, 20.11], [-3.66, 7.16, 20.25], [-2.66, 10.54, 20.01], [-4.8, 9.52, 21.13], [-6.53, 4.77, 21.54], [1.07, 2.27, 6.86], [2.68, 4.08, 7.21], [-7.97, 7.6, 7.6], [4.34, 5.83, 7.46], [-6.07, 9.52, 8.42], [0.73, 4.81, 8.92], [-6.27, 6.97, 9.79], [-8.91, 6.95, 9.78], [-7.94, 10.47, 9.73], [0.82, 2.16, 10.63], [-6.18, 11.37, 11.12], [-6.29, 8.21, 12.03], [2.69, 6.38, 12.09], [-8.01, 9.88, 12.58], [0.98, 4.72, 12.64], [-9.77, 7.87, 13.54], [-6.11, 12.66, 14.05], [0.94, 3.49, 14.91], [-7.07, 10.48, 14.91], [-7.98, 6.99, 14.91], [-6.11, 8.31, 15.76], [0.87, 6.1, 16.27], [0.97, 2.25, 17.17], [2.58, 4.1, 17.23], [-7.9, 7.61, 17.72], [4.32, 5.74, 17.7], [-6.14, 9.68, 18.67], [0.75, 4.85, 19.31], [-6.15, 7.2, 20.06], [-8.89, 7.2, 20.12], [-7.91, 10.59, 20.07], [0.64, 2.37, 21.01], [-6.72, 11.77, 21.76], [1.07, 9.26, 6.86], [-2.64, 4.08, 7.21], [2.66, 7.6, 7.6], [-0.97, 5.83, 7.46], [-0.75, 2.54, 8.42], [-4.58, 4.81, 8.92], [4.36, 6.97, 9.79], [1.72, 6.95, 9.78], [-2.62, 3.48, 9.73], [0.82, 9.14, 10.63], [-0.86, 4.38, 11.12], [-0.98, 1.22, 12.03], [-2.62, 6.38, 12.09], [-2.69, 2.89, 12.58], [-4.34, 4.72, 12.64], [0.86, 7.87, 13.54], [-0.79, 5.67, 14.05], [-4.38, 3.49, 14.91], [-1.75, 3.49, 14.91], [2.65, 6.99, 14.91], [-0.79, 1.32, 15.76], [-4.44, 6.09, 16.26], [0.98, 9.23, 17.16], [-2.72, 4.11, 17.23], [2.75, 7.62, 17.72], [-0.96, 5.72, 17.76], [-0.83, 2.69, 18.68], [-4.64, 4.86, 19.25], [4.48, 7.11, 20.08], [1.78, 7.19, 20.11], [-2.64, 3.62, 20.07], [0.61, 9.36, 21.04], [-0.98, 4.64, 21.66], [-2.97, 11.26, 32.76], [-6.06, 10.68, 33.48], [-6.06, 10.68, 30.37], [-2.96, 11.26, 29.79], [-3.03, 11.26, 26.09], [-6.07, 10.59, 27.14], [-4.03, 12.25, 22.05], [-6.87, 6.02, 23.86], [0.58, 8.93, 32.76], [-2.52, 8.35, 33.48], [-2.52, 8.35, 30.37], [0.58, 8.93, 29.79], [0.55, 8.96, 26.7], [-2.56, 8.43, 27.12], [-1.94, 8.69, 22.05], [0.89, 9.19, 23.72], [4.12, 6.6, 32.76], [1.02, 6.02, 33.48], [1.02, 6.02, 30.37], [4.12, 6.6, 29.79], [4.14, 6.55, 26.79], [1.03, 6.01, 27.07], [1.31, 5.91, 22.49], [4.25, 6.33, 23.85], [-5.62, 7.77, 32.76], [-8.72, 7.19, 33.48], [-8.72, 7.18, 30.37], [-5.62, 7.77, 29.79], [-5.59, 7.77, 26.16], [-8.68, 7.11, 27.13], [-7.25, 8.7, 22.12], [-4.44, 9.54, 23.81], [-2.08, 5.44, 32.76], [-5.18, 4.86, 33.48], [-5.18, 4.85, 30.37], [-2.08, 5.44, 29.79], [-2.09, 5.47, 26.74], [-5.2, 4.91, 27.14], [-3.94, 5.09, 22.14], [-1.66, 6.09, 23.83], [1.46, 3.11, 32.76], [-1.64, 2.53, 33.48], [-1.64, 2.52, 30.37], [1.47, 3.11, 29.79], [1.45, 3.05, 26.62], [-1.65, 2.52, 27.04], [-1.74, 1.82, 22.09], [1.02, 2.98, 23.68]], "largest_force_eV_per_A": 0.036}, "notes_on_the_results": {"warnings": ["The joined cell has rearranged, moving an atom of Tb in TbTe by 3.1 Å, and another search could end elsewhere.", "Alone, the slab of Pd₇Se₄ has rearranged, moving an atom of Pd by 2.6 Å. Its bare levels are that slab's, and the work is measured against it.", "The method joins the film to the table's slab again only where under 0.5 J/m² of work is left, so this joined cell is the search's own, and may not be the lowest. A lower one would have a higher work, and could have another line-up and dipole.", "The comparison with measurements had each search's own bare slabs and joined cell, so it doesn't test a work that is found this way."]}, "run_times": ["structure search with the learned potential PET-MAD and D3 (147 atoms): 381 s on 16 vCPUs (AMD EPYC).", "r²SCAN+rVV10 relaxation of a slab in our DFT code, 5 runs (48 to 147 atoms): 46 to 904 s each on 16 vCPUs (AMD EPYC).", "r²SCAN+rVV10 single point of a slab in our DFT code, 5 runs (48 to 147 atoms): 21 to 792 s each on 16 vCPUs (AMD EPYC, Intel Xeon).", "r²SCAN+rVV10 single point of the table's slab in our DFT code (99 atoms): 212 s on 16 vCPUs (AMD EPYC)."]}